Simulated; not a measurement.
{"formula": "La2O3", "space_group": "P-3m1", "property": "surface energy and band edges", "of": {"face": "(1 0 -1 0)", "termination": "half a plane of O, with LaO at 1.14 Å beneath it as cut"}, "method": {"name": "r²SCAN on a slab, with HSE06 for the band edges that are marked so", "program": "dft", "known_error": "In our tests on ten faces, ionisation energies were on average 0.4 eV off in HSE06 and 0.8 in r²SCAN, and up to 1.1 and 1.7 too low (MgO), and seven faces' affinities 0.3 and 0.4 eV off on average, and up to 0.9 and 1.2; the surface energy is untested."}, "notes": ["The band edges are the crystal's own, and leave out the face's states in the gap.", "The cut leaves half of one plane on each side, and a face that ends in a whole plane can have very different values.", "The cut breaks 20.7 La–O (2.37 to 2.73 Å) bonds per nm², for the two new faces together.", "The slab is bare and stoichiometric. A learned potential (PET-OMat) chose its cut and starting positions, from which r²SCAN relaxed it, with its middle held. A reconstruction may have been missed.", "The remaining notes are on the crystal's structure and ground state.", "The gap in r²SCAN is typically 20 to 30% too narrow, by our tests."], "caution": "Some of these results are doubtful; see the notes after them.", "values": {"surface_energy_J_per_m2": 1.07, "ionisation_energy_eV": 4.81, "electron_affinity_eV": 0.58, "ionisation_energy_hse06_eV": 5.44, "electron_affinity_hse06_eV": 0.15, "gap_at_face_eV": 3.46, "empty_surface_states_below_conduction_bottom_eV": 0.76, "tensile_surface_stress_averaged_over_directions_N_per_m": -0.3, "outer_atoms_move_out_from_slab_middle_A": {"O": -0.65}}, "measured": ["Measured on La2O3 (P-3m1): electron affinity 1.9 eV."], "structure": {"cell": {"a": 3.935, "c": 6.126}, "sites": [["La", "2d", "1/3", "2/3", 0.2461], ["O", "1a", 0, 0, 0], ["O", "2d", "1/3", "2/3", 0.6461]], "relaxed_in": "r²SCAN", "starting_structure": "a calculated one from the Materials Project", "slab": {"atoms": 70, "thickness_A": 23.9, "surface_cell": {"a": 3.94, "b": 12.25, "gamma": 90.0}}}, "ground_state": {"method": "r²SCAN", "program": "dft", "energy_above_hull_meV_per_atom": 0, "magnetic_order": "none"}, "notes_on_the_results": {"notes": ["Relaxing forms new La–O bonds of 2.34 Å in place of severed ones.", "It moves O atoms by up to 1.2 Å, so the values are of a face that has rearranged, and may no longer end as it was cut."]}, "run_times": {"this_property": ["The learned potential PET-OMat, first guess at the structure, which DFT may not use (5 atoms): 8 s on 4 vCPUs (AMD EPYC).", "The learned potential PET-OMat, screening and relaxations of candidate slabs, 3 runs (at most 128 atoms): from 21 s (1 face) to 2.4 min (12 faces) on 16 vCPUs (AMD EPYC), summing to 3.6 min.", "r²SCAN relaxation in a fixed cell, 5 runs (cell with vacuum): from 19 s (20 atoms, 25 k-points, 2 steps) to 10 min (70 atoms, 10 k-points, 7 steps) on 16 vCPUs, summing to 14 min.", "r²SCAN relaxation in a fixed cell (15 atoms, 25 k-points, cell with vacuum, 3 steps): 17 s on 4 vCPUs (AMD EPYC).", "r²SCAN single point, 9 runs: from 4 s (5 atoms, 144 k-points) to 56 s (50 atoms, 4 k-points, cell with vacuum) on 4 vCPUs (AMD EPYC), summing to 2.6 min.", "r²SCAN single point, 3 runs (cell with vacuum): from 15 s (35 atoms, 18 k-points) to 63 s (70 atoms, 12 k-points) on 16 vCPUs (AMD EPYC), summing to 1.8 min.", "r²SCAN single point with band energies, 3 runs (cell with vacuum): from 6 s (20 atoms, 36 k-points, bands at 16 k-points) to 3.2 min (70 atoms, 12 k-points, bands at 21 k-points) on 16 vCPUs (AMD EPYC), summing to 3.8 min.", "r²SCAN single point with band energies, 2 runs (5 atoms, bands at 1 k-point): 2 s (75 k-points) and 3 s (108 k-points) on 4 vCPUs (AMD EPYC).", "HSE06 single point with band energies (5 atoms, 75 k-points, bands at 5 k-points): 12 s on 16 vCPUs (AMD EPYC).", "HSE06 single point, 3 runs (cell with vacuum): from 40 s (15 atoms, 16 k-points) to 9.6 min (50 atoms, 4 k-points) on 16 vCPUs (AMD EPYC), summing to 14 min.", "Together these used 10 vCPU-hours.", "These runs were for 3 cuts of its faces together."]}}